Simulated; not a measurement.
{"formula": "K2NaCrO4", "space_group": "I-4", "property": "orbital make-up of the electronic states", "method": {"name": "r²SCAN+U (U = 1 eV on Cr), with Löwdin's projections of the states", "program": "our DFT code", "known_error": "In our tests on eleven compounds of Cr to Ni, VASP's U, which acts on other orbitals than our DFT code's, gave the d states 1 to 9 points more of the valence edge, in one made the lowest empty state another band's, and moved the d states' centre up by up to 0.4 eV and the anion's p down by up to 0.6 in the five where those were compared, while another choice of orbitals often changes a share by 10 to 60% of itself."}, "notes": ["Our DFT code projects the states on free atoms' orbitals, made orthogonal by Löwdin's method, and our own script averages over energy, so counts and shares are approximate.", "A shell's centre is the mean energy of the middle 80% of its filled states, over all its element's atoms, and its marks are the means around their 10% and 90% points. Its count includes its share of the bonds, so a formally empty shell has one too.", "What a shell has below the lowest energy that is counted, as in the 2s bands of N, O and F, is left out, so its count can be short.", "Energies are from the valence-band top, and states are counted down to −12 eV, or −17 for K 3p. A shell may have gaps between its marks, so its centre is a mean and needn't be a level. Weight in a distant band can pull a mark far out, and the centre too.", "The U lowers the filled states of the shell that it acts on and raises the empty ones, so these figures depend on its size.", "The shares of the highest filled and the lowest empty state are means over any states that are degenerate with them. Those within 0.3 eV can differ, since a flatter band nearby can outweigh that state.", "The rest of the states lies in shells that aren't named, such as most elements' outer s, or in no orbital, as between the atoms. Most metals' empty p shells aren't projected on, so their neighbours' counts and shares take in part of that weight.", "The remaining notes are on the crystal's structure and ground state.", "r²SCAN+U can choose the wrong magnetic order, or give one to a crystal that really has none."], "caution": "The crystal's structure or ground state is in some doubt; see the notes after the results.", "structure": {"cell": {"a": 6.045, "c": 7.152}, "sites": [["K", "2a", 0, 0, 0], ["K", "2c", 0, 0.5, 0.25], ["Na", "2b", 0, 0, 0.5], ["Cr", "2d", 0, 0.5, 0.75], ["O", "8g", 0.1431, 0.3097, 0.6222]], "relaxed_in": "r²SCAN+U (U = 1 eV on Cr)", "starting_structure": "a calculated one from the Alexandria database"}, "values": {"filled_shells": {"K 3p": {"electrons_per_atom": 5.9, "centre_eV": -14.18, "lower_mark_eV": -14.5, "upper_mark_eV": -13.8}, "Cr 3d": {"electrons_per_atom": 3.9, "centre_eV": -4.93, "lower_mark_eV": -5.5, "upper_mark_eV": -1.7}, "O 2p": {"electrons_per_atom": 5.0, "centre_eV": -3.79, "lower_mark_eV": -5.2, "upper_mark_eV": -2.5}}, "shares_within_0.3_eV_of_the_valence_band_top_percent": {"O 2p": 47, "Cr 3d": 45, "the rest": 8}, "shares_within_0.3_eV_of_the_conduction_band_bottom_percent": {"Cr 3d": 55, "O 2p": 37, "the rest": 9}, "shares_of_the_highest_filled_state_percent": {"O 2p": 48, "Cr 3d": 45, "the rest": 6}, "shares_of_the_lowest_empty_state_percent": {"Cr 3d": 55, "O 2p": 32, "the rest": 13}}, "ground_state": {"method": "r²SCAN+U", "program": "our DFT code", "energy_above_hull_meV_per_atom": 25, "magnetic_order": "antiferromagnetic", "kind_of_order_is_decided_in_this_method": false}, "notes_on_the_results": {"notes": ["The highest energy at which K 3p holds most of the states is −13.78 eV, and the next band begins 8.10 eV above that.", "The remaining notes are on the crystal's structure and ground state.", "The magnetic order is undecided, since the lowest states are too close to rank with confidence.", "The gap depends on the order: in r²SCAN+U and on the same k-points, another state, with a net moment of 1.0 μB per formula unit, has a gap that is 0.16 eV narrower.", "The electrons with a U may settle in several states, and this is the lowest that a search found in this cell.", "In our tests on oxides of tetravalent or pentavalent Cr, so narrow a gap in r²SCAN with a U was typically a quarter of HSE06's. So it may be several times too narrow, though the only one that we could set against measurement was too wide."]}, "run_times": {"this_property": ["Our DFT code, r²SCAN+U single point with density of states (16 atoms, 144 k-points, 700-point k-mesh for the density of states, spin-polarised): 2.1 min on 16 vCPUs (AMD EPYC)."]}}